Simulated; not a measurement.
{"formula": "CrAu6Ga", "space_group": "Fmmm", "property": "orbital make-up of the electronic states", "method": {"name": "r²SCAN, with Löwdin's projections of the states", "program": "our DFT code", "known_error": "In our tests on 61 crystals, our DFT code and VASP agreed within 0.05 eV on a centre and 1 point on a share nine times in ten, but another choice of orbitals often changes a share by 10 to 60% of itself, and typically moves a centre by 0.1 eV, or by 0.3 for an early metal's d and 0.7 for a metal's p."}, "notes": ["Our DFT code projects the states on free atoms' orbitals, made orthogonal by Löwdin's method, and our own script averages over energy, so counts and shares are approximate.", "A shell's centre is the mean energy of the middle 80% of its filled states, over all its element's atoms, and its marks are the means around their 10% and 90% points. Its count includes its share of the bonds, so a formally empty shell has one too.", "Energies are from the Fermi level, and states are counted down to −12 eV, or −17 for Cr 3d, Ga 4s and Ga 4p. A shell may have gaps between its marks, so its centre is a mean and needn't be a level. Weight in a distant band can pull a mark far out, and the centre too.", "Densities of states are of both spins, and are converged to about 5%, except beside narrow peaks and in dips. Those at the Fermi level are averaged over about 0.1 eV, so beside a steep edge they take in its tail.", "The rest of the states lies in shells that aren't named, such as most elements' outer s, or in no orbital, as between the atoms. Most metals' empty p shells aren't projected on, so their neighbours' counts and shares take in part of that weight.", "These states are calculated without spin–orbit coupling, which would split Au 5d.", "The remaining notes are on the crystal's structure and ground state.", "r²SCAN puts the magnetic metals Cr, Fe and Co too low in energy beside many of their compounds, so one that has been made can seem unstable, most of all where that element is among its competing phases.", "r²SCAN can give a metal moments that are too large, or that the real one lacks, and can choose the wrong order."], "caution": "The crystal's structure or ground state is in some doubt; see the notes after the results.", "values": {"filled_shells": {"Cr 3d": {"electrons_per_atom": 5.0, "centre_eV": -1.77, "lower_mark_eV": -5.1, "upper_mark_eV": -0.6}, "Au 5d": {"electrons_per_atom": 9.7, "centre_eV": -4.66, "lower_mark_eV": -6.5, "upper_mark_eV": -2.7}, "Ga 4s": {"electrons_per_atom": 1.4, "centre_eV": -6.95, "lower_mark_eV": -9.6, "upper_mark_eV": -1.1}, "Ga 4p": {"electrons_per_atom": 2.5, "centre_eV": -4.3, "lower_mark_eV": -7.4, "upper_mark_eV": -0.7}}, "states_at_the_fermi_level_per_eV_per_atom": 0.34, "mean_states_per_eV_per_atom_in_ranges_from_the_fermi_level": {"−1.5 to 0 eV": 0.53, "−0.3 to 0 eV": 0.34, "0 to 0.3 eV": 0.36, "0 to 1.5 eV": 0.32}, "shares_at_the_fermi_level_percent": {"Cr 3d": 24, "Au 5d": 20, "Ga 4p": 14, "Ga 4s": 5, "the rest": 36}, "states_at_the_fermi_level_per_eV_per_atom_of_its_element": {"Cr 3d": 0.67, "Au 5d": 0.091, "Ga 4s": 0.15, "Ga 4p": 0.4}}, "structure": {"cell": {"a": 6.05, "b": 7.238, "c": 12.431}, "sites": [["Cr", "4a", 0, 0, 0], ["Au", "8i", 0, 0, 0.2467], ["Au", "16j", 0.25, 0.25, 0.1177], ["Ga", "4b", 0, 0, 0.5]], "relaxed_in": "r²SCAN", "starting_structure": "a calculated one from the Alexandria database"}, "ground_state": {"method": "r²SCAN", "program": "our DFT code", "energy_above_hull_meV_per_atom": 49, "magnetic_order": "antiferromagnetic"}, "notes_on_the_results": {"notes": ["Within 1.5 eV of the Fermi level the density of states, per eV and atom and averaged over about 0.1 eV, is highest (0.99) at −1.45 eV. It stays above half of that from −1.68 to −0.78 eV, which reaches beyond those 1.5 eV. Within 1.5 eV of the Fermi level it is lowest (0.28) at +0.45 eV.", "The remaining notes are on the crystal's structure and ground state.", "In its magnetic order, a distortion shifts atoms by up to 0.02 Å, which is averaged out in the structure that is given."]}, "run_times": {"this_property": ["Our DFT code, r²SCAN single point with density of states (32 atoms, 108 k-points, 726-point k-mesh for the density of states, spin-polarised): 4.6 min on 16 vCPUs (AMD EPYC)."]}}